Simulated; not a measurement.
{"property": "capture of carriers at a defect's level", "host": "wurtzite AlN", "formula": "AlN", "space_group": "P6_3mc", "defect": "Zn on a site of Al next to a vacancy of N", "symbol": "Zn_Al–v_N", "level": "(+2/+1)", "series": ["Capture at the levels of Zn_Al–v_N in wurtzite AlN", "Capture at the (+2/+1) level of Zn_Al in wurtzite AlN, alone and with a neighbouring defect", "Capture at the (+2/+1) level of v_N in wurtzite AlN, alone and with a neighbouring defect"], "method": "Every value is calculated by DFT, and not measured, in our plane-wave PAW DFT code. Each is under its method's name: the screened hybrid HSE06; DD-r²SCAN, which is r²SCAN with a share of 1/ε∞ = 0.236 of unscreened exact exchange; the middle-range hybrid HISS; or plain r²SCAN, whose gap is too narrow. The cell has 160 sites, on r²SCAN's lattice, with one mean-value k-point and smooth cutoffs centred on 480 eV (HSE06 and HISS) and 510 eV (DD-r²SCAN and r²SCAN). Each charge's start came from a search of many sites, shapes and spins in r²SCAN and HSE06, on an earlier build. HSE06 relaxed those starts. To find two states that a downhill path joins, one charge's structure is then given the other charge and relaxed. Each method relaxed both states at those spins, and followed each along the line through the minima, with closed shells kept unpolarised. Lower electronic states were searched for at both minima's structures, and not at the other points. The points take a looser SCF tolerance than the default, which moved a test's energy by under 0.2 meV. Where the carrier leaves its orbital on the defect, the difference of the two curves is extended as a straight line. Levels have Kumagai and Oba's correction (Phys. Rev. B 89, 195205), and count from that method's own band edges. The ions beyond the cell are added, as a second vibration that a point charge displaces, to the relaxation energies, Huang–Rhys factors, light, barriers and cross-sections. Cross-sections follow Alkauskas, Yan and Van de Walle (Phys. Rev. B 90, 075202), on each method's anharmonic curves. All take HSE06's electron–phonon coupling with the bands within 26 meV of the edge, uncorrected for the cell's charge, and a point charge's Sommerfeld factor at HSE06's harmonic mean mass. That analysis is by our own code. There is no spin–orbit coupling, dispersion term, vibrational entropy or narrowing of the gap by vibrations.", "lab_check": {"result": "This kind missed most of the marks that were set before it was compared with measurements. Only its levels passed. The figures are HSE06's, mostly for Si, Ge and GaN, and no gate oxide or silicon nitride was checked.", "levels": "Passed in HSE06 and DD-r²SCAN, and missed in the other two. 55 of 57 were found, and missed by 0.13 eV on average (10% of the gap), and by up to 0.67. DD-r²SCAN's missed by 0.13, HISS's by 0.18 and r²SCAN's by 0.28. Differences within a host missed by 0.14 eV, which is 90% of their mean size, though those over 0.2 eV had the right sign in 93% of pairs. The only three in oxides (Ga₂O₃ and ZnO) were all about 0.4 eV too shallow (34 to 71% of their depth). HSE06's gaps of GaN and AlN are 8% too narrow, and the other hybrids' 5 to 16% too wide. Oxides' gaps may be further off.", "relaxation_energies": "Missed. 20 were too large by 0.17 eV on average (53% of the measured mean), as an offset and not a factor, and the other hybrids' were larger still. In GaN about 0.07 eV of that comes from how the measured ones are defined. Changes within a host were good to 28%, and those over 0.1 eV had the right sign in 96% of pairs. Ten phonon energies were 37% too low, largely as they leave out the ions beyond the cell.", "light": "Missed. All 16 energies were too low, by 0.45 eV on average (17%; DD-r²SCAN's missed by 12% and HISS's by 11%) and by up to 1.3 in ZnO, though changes over 0.2 eV within a host all had the right sign. Ten widths in GaN were within 11% on average, but their order was unreliable.", "cross_sections": "Missed badly. 30 of 44 got a value. The 16 that release under three times their relaxation energy were off by a median factor of 10, and by up to 10⁵. The other 14 were off by a median factor of about 6,000, and by up to 10¹⁰ or more, nearly all too low, as were all 7 at attractive centres.", "barriers": "Missed. The cross-sections' own had a value for only 11, which missed by 0.02 eV on average, or as much as their size. Of the 16 classical barriers on the curves, 8 were under 0.1 eV, and the rest were 0.12 to 2.3 eV. So a high barrier or a small cross-section here doesn't show that the real capture is slow."}, "known_error": "A random sample, of 69 levels of 25 defects, was repeated in HSE06 in a cell about twice as large, at one k-point. In gaps over 2 eV the levels moved by 0.3% of the gap on average, the relaxation energies by 1.5% of their mean and the barriers by 5% of theirs. In narrower gaps those were 1.3%, 7% and 27%, the last mostly in a few cases. Cross-sections typically moved under twofold, but at worst by over 10⁵ (in Ge). By the later, fuller set of those repeats, about one in nine distances between the minima, and one in seven Huang–Rhys factors, moved by 10% or more. Searching 26 crossings in all coordinates changed their barriers by about 20% of their mean, and lowered 5 by over 0.1 eV. In a small cell, VASP's HSE06 repeated 172 sums of the two relaxation energies to 0.3% of their mean in the wider gaps, and to 0.5% in the narrower. In one more it ended in another electronic state, and was 55% higher. A barrier that rests on an extended curve is rough. Searching 61 defects again, with three times the random moves, found a lower state at 7 of their 183 stable charges (4%).", "definitions": "Q is the mass-weighted distance along the straight line from the higher charge's minimum (x = 0) to the lower's (x = 1). A charge's relaxation energy is its energy at the other's structure above its own minimum. Its phonon energy is from the cell's curvature along Q about that minimum, and its Huang–Rhys factor counts the phonons in its relaxation. A barrier on the curves is the least classical energy at which the two states meet, with the carrier at its band's edge. Tunnelling or a crossing off the line can make a real activation energy far lower, and a repulsive centre's field adds to it. Marcus's is (released − λ)²/4λ, for the mean relaxation energy λ, where the two are within twofold. A capture is inverted if it releases more than the final charge's relaxation energy. Light's energies are vertical ones, between the level and that band's edge. They're given where they lie in the gap and both charges keep the carrier on the defect, and don't show that it glows. A width is at half height, for a Gaussian. It takes one vibration along the line for all those in the cell, and so is narrower than they would give wherever soft and stiff ones both take part. A cross-section is for direct capture by many phonons alone, into one final structure, and is the coefficient over √(3kT/m), with the density-of-states mass. It leaves out capture through excited or hydrogen-like states, other vibrations, Auger capture and light, so a real one can be far larger. The carrier is taken to be in its band, though many oxides trap holes by themselves. A host's atom between the sites, with an empty site beside it, has sometimes just swung aside by about 1 Å, with its bonds whole. A small v is a vacancy.", "band_gap_eV": {"HSE06": 5.59, "DD-r²SCAN": 6.65, "HISS": 6.62, "r²SCAN": 4.91}, "level_above_valence_band_eV": {"HSE06": 1.39, "DD-r²SCAN": 1.85, "HISS": 1.9, "r²SCAN": 0.73}, "distance_between_the_minima_u½Å": {"HSE06": 2.97, "DD-r²SCAN": 2.9, "HISS": 2.87, "r²SCAN": 2.98}, "longest_move_of_an_atom_Å": {"HSE06": 0.32, "DD-r²SCAN": 0.31, "HISS": 0.3, "r²SCAN": 0.35}, "part_of_each_relaxation_energy_from_ions_beyond_the_cell_eV": 0.2, "states": [{"charge": 2, "net_spin_μB": 0, "structure_in_HSE06": "One Zn lies 0.33 Å from a 4-fold site of Al, with 3 N at 1.92 to 1.94 Å. A 4-fold site of N is empty, 2.22 Å from the Zn. Of the host's other atoms, these have drawn together: Al–N from 3.08 to 2.21 Å.", "relaxation_energy_eV": {"HSE06": 1.13, "DD-r²SCAN": 1.2, "HISS": 1.25, "r²SCAN": 1.06}, "phonon_energy_meV": {"HSE06": 31, "DD-r²SCAN": 32, "HISS": 33, "r²SCAN": 30}, "Huang_Rhys_factor": {"HSE06": 32.0, "DD-r²SCAN": 33.0, "HISS": 33.0, "r²SCAN": 30.0}}, {"charge": 1, "net_spin_μB": 1, "structure_in_HSE06": "One Zn lies on a 4-fold site of Al, with 3 N at 1.95 to 1.97 Å. A 4-fold site of N is empty, 2.05 Å from the Zn.", "relaxation_energy_eV": {"HSE06": 1.22, "DD-r²SCAN": 1.25, "HISS": 1.29, "r²SCAN": 1.18}, "phonon_energy_meV": {"HSE06": 33, "DD-r²SCAN": 34, "HISS": 35, "r²SCAN": 32}, "Huang_Rhys_factor": {"HSE06": 33.0, "DD-r²SCAN": 32.0, "HISS": 33.0, "r²SCAN": 32.0}}], "electron_capture": {"reaction": "Zn_Al–v_N(+2) + e⁻ → Zn_Al–v_N(+1)", "centre": "attractive", "energy_released_eV": {"HSE06": 4.2, "DD-r²SCAN": 4.8, "HISS": 4.72, "r²SCAN": 4.17}, "barrier_on_the_curves_eV": {"HSE06": "over 2.5", "DD-r²SCAN": "over 2.5", "HISS": "over 2.5", "r²SCAN": "over 2.5"}, "Marcus's_barrier_eV": {"HSE06": 1.94, "DD-r²SCAN": "over 2.5", "HISS": 2.36, "r²SCAN": 2.09}, "emitted_light_eV": {"HSE06": 2.98, "DD-r²SCAN": 3.55, "HISS": 3.43, "r²SCAN": 3.0}, "its_width_at_0_K_eV": {"HSE06": 0.54, "DD-r²SCAN": 0.55, "HISS": 0.56, "r²SCAN": 0.53}, "absorbed_light_that_frees_the_carrier_eV": {"HSE06": 5.34, "DD-r²SCAN": 6.0, "HISS": 5.96}, "doubts_on_the_cross_section": "In HSE06 the capture releases over three times its relaxation energy, where one vibration gives far too little, and other routes usually take over. An attractive centre often captures much faster through its hydrogen-like states.", "direct_multiphonon_cross_section_at_300_K_cm²": {"HSE06": "under 1e-24", "DD-r²SCAN": "under 1e-24", "HISS": "under 1e-24", "r²SCAN": "under 1e-24"}, "in_HSE06": {"coupling_eV_per_u½Å": 0.09, "coupling_taken_at": "Zn_Al–v_N(+1)", "Sommerfeld_factor_at_300_K": 22.0}}, "hole_capture": {"reaction": "Zn_Al–v_N(+1) + h⁺ → Zn_Al–v_N(+2)", "centre": "repulsive", "energy_released_eV": {"HSE06": 1.39, "DD-r²SCAN": 1.85, "HISS": 1.9, "r²SCAN": 0.73}, "barrier_on_the_curves_eV": {"HSE06": 0.02, "r²SCAN": 0.03}, "Marcus's_barrier_eV": {"HSE06": 0.01, "DD-r²SCAN": 0.08, "HISS": 0.08, "r²SCAN": 0.03}, "emitted_light_eV": {"HSE06": 0.26, "DD-r²SCAN": 0.65, "HISS": 0.65}, "absorbed_light_that_frees_the_carrier_eV": {"HSE06": 2.62, "DD-r²SCAN": 3.1, "HISS": 3.18, "r²SCAN": 1.91}, "direct_multiphonon_cross_section_at_300_K_cm²": {"HSE06": 1.7e-18, "DD-r²SCAN": 1.9e-19, "HISS": 2e-19, "r²SCAN": 8.9e-19}, "its_range_among_the_hybrids_in_decades": 1.0, "in_HSE06": {"coupling_eV_per_u½Å": 0.0099, "coupling_taken_at": "Zn_Al–v_N(+2)", "Sommerfeld_factor_at_300_K": 0.0011, "coefficient_at_300_K_cm³_per_s": 1.6e-11, "cross_section_cm²": {"150 K": 2e-19, "450 K": 4.4e-18}, "its_activation_energy_near_300_K_eV": 0.07}}, "agreement_between_methods": {"the_level_lies": {"in the gap's lower half": "HSE06, DD-r²SCAN, HISS and r²SCAN"}, "the_lower_barrier_on_the_curves_is": {"the hole's": "HSE06, DD-r²SCAN, HISS and r²SCAN"}, "the_electron's_capture_is": {"inverted": "HSE06, DD-r²SCAN, HISS and r²SCAN"}, "the_hole's_capture_is": {"inverted": "HSE06, DD-r²SCAN and HISS", "not inverted": "r²SCAN"}, "range_of_λ_among_the_hybrids_as_percent_of_its_mean": 7}, "atoms_in_HSE06": {"orbital_that_takes_the_carrier": "By Löwdin's projections at x = 0.5 and one k-point, which can make like atoms differ, it has 22% on Al1 (mostly p), 22% on Al2 (mostly p), 9% on Al3 (mostly p) and 5% on Zn1 (mostly p), and 3% on the half of the atoms that is furthest from the defect.", "bonds_and_near_distances_that_change_most_Å_from_+2_to_+1": ["Al2–Al3 3.999 → 3.531", "Al1–Al3 4.000 → 3.533", "Al1–Al2 3.814 → 3.388", "Al3–N7 2.212 → 2.628", "Al4–Al3 2.633 → 2.817", "Al5–N7 2.017 → 1.948", "N5–Al2 1.800 → 1.838", "N6–Al1 1.801 → 1.839", "Al1–N4 1.812 → 1.848"], "shortest_distances_between_a_vacancy's_neighbours_Å": ["Al–Zn 3.71 → 3.37 (3.11 in the perfect crystal)", "Al–Zn 3.72 → 3.38 (3.11 in the perfect crystal)", "Al–Al 3.81 → 3.39 (3.11 in the perfect crystal)", "Al–Zn 3.91 → 3.52 (3.07 in the perfect crystal)", "Al–Al 4.00 → 3.53 (3.07 in the perfect crystal)", "Al–Al 4.00 → 3.53 (3.07 in the perfect crystal)"], "columns": "atom | place at x = 0, in Å from the defect's middle | move to x = 1, in Å | moments at x = 0 and 1, in μB | Bader charges likewise", "nearest_atoms": ["Zn1 | -0.91 0.53 0.35 | 0.13 -0.08 -0.04 | 0.00 0.10 | 1.03 0.96", "N1 | -0.63 2.28 -0.40 | 0.00 -0.01 0.01 | 0.00 0.01 | -2.27 -2.28", "N2 | -2.28 -0.60 -0.40 | 0.00 0.01 0.01 | 0.00 0.01 | -2.27 -2.28", "N3 | -0.62 0.36 2.26 | 0.00 0.00 0.00 | 0.00 0.03 | -2.27 -2.28", "Al1 | 2.80 0.58 0.38 | -0.20 -0.13 -0.08 | 0.00 0.19 | 2.42 2.15", "Al2 | 0.90 -2.72 0.37 | 0.01 0.24 -0.08 | 0.00 0.19 | 2.42 2.15", "Al3 | 0.89 -0.52 -2.96 | 0.00 0.00 0.32 | 0.00 0.10 | 2.46 2.38", "N4 | 2.46 0.37 2.14 | 0.00 0.00 0.00 | 0.00 0.03 | -2.48 -2.49", "N5 | -0.66 -3.24 -0.36 | 0.01 0.02 0.01 | 0.00 0.02 | -2.48 -2.48", "N6 | 2.47 2.19 -0.36 | -0.01 -0.03 0.01 | 0.00 0.02 | -2.48 -2.48", "N7 | 0.90 -0.53 -5.18 | 0.00 0.00 -0.09 | 0.00 0.00 | -2.51 -2.49", "Al4 | -0.74 0.42 -4.80 | 0.05 -0.03 0.02 | 0.00 0.00 | 2.48 2.48", "Al5 | 0.91 -0.53 -7.19 | 0.00 0.00 -0.02 | 0.00 0.00 | 2.48 2.48"]}, "curves_in_HSE06": {"columns": "x | Q in u½Å | the cell's energy in eV above its own minimum, of Zn_Al–v_N(+2) | of Zn_Al–v_N(+1). Brackets mark a point that the curve leaves out, as one charge's electrons are changing their state there or before it, and a dash one that wasn't obtained.", "points": ["-1.35 | -4.01 | 2.679 | 5.994", "-1.06 | -3.15 | 1.458 | 4.379", "-0.74 | -2.20 | 0.638 | 3.039", "-0.38 | -1.14 | 0.155 | 1.913", "0.00 | 0.00 | 0.000 | 1.025", "0.25 | 0.74 | 0.061 | 0.591", "0.50 | 1.48 | 0.239 | 0.270", "0.75 | 2.23 | 0.530 | 0.070", "1.00 | 2.97 | 0.934 | 0.000", "1.36 | 4.03 | 1.701 | 0.154", "1.70 | 5.05 | 2.620 | 0.614", "2.04 | 6.07 | (3.596) | 1.404", "2.41 | 7.16 | – | 2.418"]}, "host_crystal": {"primitive_cell_Å": ["3.1071 0.0000 0.0000", "-1.5536 2.6908 0.0000", "0.0000 0.0000 4.9789"], "supercell_matrix": [[-4, 0, 0], [1, -2, 2], [2, 5, 0]], "nearest_image_Å": 12.4, "means_over_directions_in_r²SCAN": {"optical_permittivity": 4.24, "static_permittivity": 8.23, "mean_longitudinal_optical_phonon_meV": 113}, "masses_of_one_band_and_valley_in_HSE06": {"electron": {"density_of_states": 0.3, "harmonic_mean": 0.3}, "hole": {"density_of_states": 1.6, "harmonic_mean": 0.64}}}, "run_times": ["HSE06 relaxation and search for lower electronic states in our DFT code, 3 runs (159 atoms): 25 to 31 s each on one H100.", "HSE06 in our DFT code: both charges' relaxations, the points of both curves, and the searches for lower electronic states (159 atoms): 108 s on one H100.", "HSE06 relaxation of the perfect supercell, and band edges in the primitive cell, in our DFT code (160 atoms): 16 s on one H200.", "HSE06 electron–phonon couplings with the band edges in our DFT code (159 atoms): 83 s on one H100.", "DD-r²SCAN in our DFT code: both charges' relaxations, the points of both curves, and the searches for lower electronic states (159 atoms): 140 s on one H100.", "DD-r²SCAN relaxation of the perfect supercell, and band edges in the primitive cell, in our DFT code (160 atoms): 17 s on one H200.", "HISS in our DFT code: both charges' relaxations, the points of both curves, and the searches for lower electronic states (159 atoms): 148 s on one H100.", "HISS relaxation of the perfect supercell, and band edges in the primitive cell, in our DFT code (160 atoms): 34 s on one H200.", "r²SCAN in our DFT code: both charges' relaxations, the points of both curves, and the searches for lower electronic states (159 atoms): 457 s on 32 vCPUs (AMD EPYC 9755).", "r²SCAN relaxation of the perfect supercell, and band edges in the primitive cell, in our DFT code (160 atoms): 12 s on one H200."]}